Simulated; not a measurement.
{"formula": "Sn6Te5S", "space_group": "C2/m", "property": "relaxed structure and formation energy", "method": {"name": "r²SCAN+rVV10", "program": "our DFT code", "known_error": "On compounds with a large volume per atom in our tests, it missed measured formation enthalpies by 0.06 eV per atom and volumes by 1.7% on average. Its competing phases and elements may have used any of our builds. Put on one zero, their energies agreed within 0.13 meV per atom in nine of ten, but about one magnetic run in fifty ended in another state."}, "notes": ["A learned potential took the relaxation's first steps, and DFT finished it. No distortion of lower symmetry was looked for, except any that an order of spins or orbitals brings, so the crystal may be unstable against one.", "The values with spin–orbit coupling rest on a further run, with no atom moved. All the others leave it out. In our tests on six compounds, our DFT code and VASP differed by 0.01 eV per atom on average in the coupling's effect on the formation energy.", "The hull is built from a list of measured and predicted phases of these elements, in the same method. Most of those were relaxed by a learned potential and then loosely by DFT, which in a few left the potential's cell as it was.", "A label such as Sn1 counts that element's sites, in the structure's order.", "The formation energy is relative to grey Sn, trigonal Te and orthorhombic S₈.", "Our list of phases has no other structure of this formula, so none was compared."], "caution": "Some of these results are doubtful; see the notes after them.", "structure": {"cell": {"a": 7.634, "b": 13.263, "c": 7.646, "beta": 109.66}, "sites": [["Sn", "4i", 0.2651, 0, 0.7413], ["Sn", "8j", 0.2385, 0.3415, 0.7405], ["Te", "2a", 0, 0, 0], ["Te", "4g", 0, 0.3251, 0], ["Te", "4h", 0, 0.1648, 0.5], ["S", "2d", 0, 0.5, 0.5]], "relaxed_in": "r²SCAN+rVV10", "before_relaxation": {"source": "a calculated one from the Alexandria database", "space_group": "C2/m", "cell": {"a": 7.726, "b": 13.396, "c": 7.731, "beta": 109.59}, "sites": [["Sn", "4i", 0.2653, 0, 0.7415], ["Sn", "8j", 0.238, 0.3417, 0.7402], ["Te", "2a", 0, 0, 0], ["Te", "4g", 0, 0.3253, 0], ["Te", "4h", 0, 0.165, 0.5], ["S", "2d", 0, 0.5, 0.5]]}}, "values": {"formation_energy_eV_per_atom": -0.286, "energy_above_hull_meV_per_atom": 37, "cohesive_energy_eV_per_atom": 3.32, "band_gap_eV": 0.0, "states_at_fermi_level_per_eV_per_atom": 0.006, "unenhanced_sommerfeld_coefficient_mJ_per_K2_per_mol_of_atoms": 0.013, "density_g_per_cm3": 6.3, "volume_Å3_per_atom": 30.38, "magnetic_order": "none", "formation_energy_with_spin_orbit_eV_per_atom": -0.274, "band_gap_with_spin_orbit_eV": 0.0, "states_at_fermi_level_with_spin_orbit_per_eV_per_atom": 0.008, "dimensions_of_bonding": 3, "is_polar": false, "nearest_neighbours_Å": {"Sn–S": 2.97, "Sn–Te": 3.11}, "neighbours": {"Sn1": "1 S at 2.97 Å and 5 Te (2 at 3.12, 2 at 3.18 and 1 at 3.27 Å) [SnSTe₅ octahedron, angles 87 to 94°]", "Sn2": "1 S at 2.98 Å and 5 Te at 3.11 to 3.18 Å [SnSTe₅ octahedron, angles 86 to 94°]", "Te1": "6 Sn (4 at 3.11 and 2 at 3.27 Å)", "Te2": "6 Sn (2 at 3.12 and 4 at 3.18 Å)", "Te3": "6 Sn (2 at 3.12, 2 at 3.14 and 2 at 3.15 Å)", "S": "6 Sn (2 at 2.97 and 4 at 2.98 Å)"}, "lowest_mixture_of_other_formulas": [{"formula": "SnTe", "space_group": "Fm-3m", "share_of_atoms": 0.833, "formation_energy_eV_per_atom": -0.283, "structure_is_from": "the Materials Project"}, {"formula": "SnS", "space_group": "Pnma", "share_of_atoms": 0.167, "formation_energy_eV_per_atom": -0.522, "structure_is_from": "the Materials Project"}], "energy_above_that_mixture_meV_per_atom": 37}, "notes_on_the_results": {"notes": ["The states at the Fermi level are averaged over about 0.1 eV. The mesh of k-points doesn't resolve so few, so they and the Sommerfeld coefficient are only rough.", "Through its 5 Te and 1 S, each Sn shares edges with 12 Sn, and corners with 6 Sn (Sn–S/Te–Sn 172 to 180°).", "The relaxed crystal is itself among the listed phases, one from Alexandria.", "No moments survive from a start with parallel spins.", "It has no gap, as the valence and conduction bands overlap, by at least 0.04 eV.", "With spin–orbit coupling any gap is at most 0.03 eV.", "Its bands, in r²SCAN+rVV10, touch or overlap only slightly, and that functional can close a real gap."]}, "run_times": {"relaxation_and_ground_state": ["The learned potential PET-MAD, first guess at the structure, which DFT may not use (12 atoms): 14 s on 4 vCPUs (AMD EPYC).", "Our DFT code, r²SCAN+rVV10 single point (12 atoms, 3×3×3 k-mesh, spin-polarised): 25 s on 4 vCPUs (AMD EPYC).", "Our DFT code, r²SCAN+rVV10 single point, 2 runs (12 atoms, 96 k-points, light settings): 9 s and 10 s (spin-polarised) on 16 vCPUs (AMD EPYC).", "Our DFT code, r²SCAN+rVV10 relaxation, 2 runs (12 atoms): 15 s (5×5×5 k-mesh, 5 steps) and 26 s (294 k-points, 2 steps) on 16 vCPUs (AMD EPYC).", "Our DFT code, r²SCAN+rVV10 single point with band energies, 3 runs (12 atoms, 5×5×5 k-mesh): from 9 s (bands at 25 k-points) to 19 s (bands at 185 k-points) on 16 vCPUs (AMD EPYC), summing to 41 s.", "Our DFT code, r²SCAN+rVV10 single point with density of states (12 atoms, 4×4×4 k-mesh, 8×8×8 k-mesh for the density of states): 16 s on 16 vCPUs (AMD EPYC).", "Our DFT code, r²SCAN+rVV10+SOC single point with density of states (12 atoms, 4×4×4 k-mesh, 8×8×8 k-mesh for the density of states): 6.5 min on 16 vCPUs (AMD EPYC).", "Our DFT code, r²SCAN+rVV10+SOC single point with band energies (12 atoms, 4×4×4 k-mesh, bands at 11 k-points): 25 s on 16 vCPUs (AMD EPYC).", "Together these used 2.4 vCPU-hours."]}}